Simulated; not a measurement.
{"property": "charge levels of a point defect", "host": "silicon", "formula": "Si", "space_group": "Fd-3m", "defect": "Pd on a site of Si", "symbol": "Pd_Si", "method": "The defects' values and the gaps are calculated by DFT, and not measured. The main ones are the hybrid HSE06's, with r²SCAN's beside them where those were obtained. The program is the DFT code, a plane-wave PAW code, at 420 eV, with one mean-value k-point in each supercell. In every functional the cell is held at r²SCAN's lattice, and the host's sites and the distances between them are r²SCAN's. At each charge r²SCAN relaxed many starts in the small cell (sites, bonds made or broken, spins and random moves), and the best of those in the main cell. HSE06 then relaxed the best few at the charges that might be stable, with further starts where a carrier might settle on one atom. In the main cell the lowest states' energies add r²SCAN's change from that k-point to a 2×2×2 mesh. Charged cells have Kumagai and Oba's correction (Phys. Rev. B 89, 195205), by our own code, with the static permittivity. Band edges are the perfect crystal's in the same functional, a hybrid's from a coarse mesh plus r²SCAN's change to a fine one, and they aren't shifted to the measured gap. As a check of the size, r²SCAN's lowest structures were relaxed again in the large cell. There is no spin–orbit coupling, dispersion term or vibrational energy. Each run's spin is collinear and fixed. Open shells with no net spin were tried only on dangling bonds in a covalent crystal, or where some moments had turned over by themselves. Holes on separate anions were mostly tried only with parallel spins, so their net spin is undecided.", "known_error": "Against 60 measured levels of pairs, most of them in Si and none a deep one in an oxide, this method's HSE06 missed by 0.09 eV on average and by at most 0.42, so close levels or spins may be in the wrong order, and 14 of the 60 came out metastable or at or beyond a band's edge. Against 18 measured binding energies HSE06 missed by 0.21 eV on average and by at most 0.74, nearly always binding too strongly. Other functionals' values weren't checked against measurements. Levels in wide-gap oxides and nitrides are probably less sure, since they move with the share of exact exchange. The large cell moved about 95% of r²SCAN's levels and bindings by 0.09 eV or less, though it tends to move a layered host's further. Searching 61 defects again, with three times the random moves, found a lower state in HSE06 for 5 of them, by 0.2 to 0.5 eV, and at 7 of 183 stable charges.", "definitions": "Each charge has the lowest sites, shape and spin that were found for it, so a level may join states on unlike sites. Levels are thermodynamic. Stable charges, structures and unlabelled values are HSE06's. A level at or just beyond an edge is of a localised state, and may lie inside the real gap, above all where HSE06's is too narrow. Another functional's values are for the same charges, from its own valence band, and may lie outside its own gap. They're left out where no such state was obtained in it, or its lowest isn't counted. A state isn't counted if a carrier has over 30% of its weight spread on the far half of the atoms, so shallow, hydrogen-like levels are missing, and such a donor or acceptor shows as charged across the gap. Nor is one in which the host breaks down at an extreme charge, by joining its anions with more holes than the parts bring or by further atoms leaving their sites, though most that have a milder charge's shape do count, as do most pairs with v_O at +2. Such states weren't searched in full. A state's energy is its cell's less the perfect cell's, with its electrons exchanged at the valence band's top and no reservoir for its atoms. Its nearest atoms are in Å from its middle. An atom's moment is the spin in its share of the cell, which can be a neighbour's dangling bond's. A small v is a vacancy.", "notes_with_values_in_HSE06_unless_they_name_another_method": ["Some of these results are doubtful; see the notes after them."], "band_gap_eV": {"HSE06": 1.14, "r2SCAN": 0.77}, "stable_charges_in_HSE06": [2, 1, 0, -1], "charge_transition_levels": [{"transition": "(+2/+1)", "above_valence_band_eV": {"HSE06": 0.05, "r2SCAN": -0.07, "r2SCAN_in_the_large_cell": -0.04}, "below_conduction_band_in_HSE06_eV": 1.09}, {"transition": "(+1/0)", "above_valence_band_eV": {"HSE06": 0.36, "r2SCAN": 0.23, "r2SCAN_in_the_large_cell": 0.23}, "below_conduction_band_in_HSE06_eV": 0.79}, {"transition": "(0/-1)", "above_valence_band_eV": {"HSE06": 0.85, "r2SCAN": 0.65, "r2SCAN_in_the_large_cell": 0.69}, "below_conduction_band_in_HSE06_eV": 0.29}], "states": [{"method": "HSE06, with r²SCAN's change to the finer mesh in its energy", "charge": 2, "stable_for_fermi_levels_eV": [0.0, 0.05], "net_spin_μB": 0, "structure": "One Pd lies on a 4-fold site of Si, with 4 Si at 2.40 to 2.41 Å.", "energy_eV": {"HSE06": -6338.079}, "of_which_Kumagai_Oba_correction_eV": 0.414, "nearest_atoms": ["Pd 0.00 0.00 0.00", "Si 1.39 1.38 -1.38", "Si -1.37 -1.37 -1.43", "Si 1.43 -1.37 1.37", "Si -1.37 1.43 1.37"]}, {"method": "HSE06, with r²SCAN's change to the finer mesh in its energy", "charge": 1, "stable_for_fermi_levels_eV": [0.05, 0.36], "net_spin_μB": 1, "structure": "One Pd lies on a 4-fold site of Si, with 4 Si at 2.37 to 2.40 Å. Its largest moments, in μB, are 0.30 on Si and 0.19 on Pd.", "energy_eV": {"HSE06": -6338.027}, "of_which_Kumagai_Oba_correction_eV": 0.118, "nearest_atoms": ["Pd 0.00 0.00 0.00", "Si -1.23 1.44 -1.44", "Si 1.44 1.43 1.24", "Si 1.44 -1.23 -1.44", "Si -1.38 -1.39 1.39"]}, {"method": "HSE06, with r²SCAN's change to the finer mesh in its energy", "charge": 0, "stable_for_fermi_levels_eV": [0.36, 0.85], "net_spin_μB": 0, "structure": "One Pd lies on a 4-fold site of Si, with 4 Si at 2.33 to 2.37 Å.", "energy_eV": {"HSE06": -6337.671}, "of_which_Kumagai_Oba_correction_eV": 0, "nearest_atoms": ["Pd 0.00 0.00 0.00", "Si -0.98 1.46 -1.53", "Si -1.05 -1.40 1.56", "Si 1.53 -1.18 -1.35", "Si 1.51 1.27 1.31"], "next_state_found": {"method": "HSE06, with r²SCAN's change to the finer mesh in its energy", "higher_by_eV": {"HSE06": 0.05}, "net_spin_μB": 2, "structure": "One Pd lies on a 4-fold site of Si, with 4 Si at 2.36 to 2.38 Å. Its largest moments, in μB, are 0.40 on Pd, 0.29 on Si, 0.24 on Si and 0.23 on Si."}}, {"method": "HSE06, with r²SCAN's change to the finer mesh in its energy", "charge": -1, "stable_for_fermi_levels_eV": [0.85, 1.14], "net_spin_μB": 3, "structure": "One Pd lies on a 4-fold site of Si, with 4 Si at 2.35 Å. Its largest moments, in μB, are 0.65 on Pd, 0.28 on Si, 0.28 on Si, 0.28 on Si and 0.28 on Si.", "energy_eV": {"HSE06": -6336.818}, "of_which_Kumagai_Oba_correction_eV": 0.074, "nearest_atoms": ["Pd 0.00 0.00 0.00", "Si -1.36 -1.35 1.36", "Si 1.35 -1.37 -1.35", "Si -1.37 1.35 -1.35", "Si 1.35 1.35 1.37"], "next_state_found": {"method": "HSE06, with r²SCAN's change to the finer mesh in its energy", "higher_by_eV": {"HSE06": 0.0}, "net_spin_μB": 1, "structure": "One Pd lies on a 4-fold site of Si, with 4 Si at 2.31 to 2.36 Å. Its largest moments, in μB, are 0.22 on Pd, 0.18 on Si and 0.15 on Si."}}, {"method": "HSE06, with r²SCAN's change to the finer mesh in its energy", "charge": -2, "stable_for_fermi_levels_eV": null, "net_spin_μB": 0, "structure": "One Pd lies on a 4-fold site of Si, with 4 Si at 2.30 to 2.33 Å.", "energy_eV": {"HSE06": -6335.55}, "of_which_Kumagai_Oba_correction_eV": 0.344}], "search": {"charges_tried": [-4, -3, -2, -1, 0, 1, 2, 3, 4], "r2SCAN_relaxations_in_the_small_cell": 433, "r2SCAN_relaxations_in_the_main_cell": 22, "HSE06_relaxations": 9}, "host_crystal": {"lattice": "relaxed in r²SCAN", "primitive_cell_Å": ["0.0000 2.7221 -2.7221", "-2.7221 -2.7221 0.0000", "0.0000 2.7221 2.7221"], "atoms_Å": ["Si -2.0415 0.6805 -2.0416", "Si -0.6805 2.0416 2.0416"], "static_permittivity_in_r2SCAN_xx_yy_zz": [11.7, 11.7, 11.7], "supercells": {"small": {"atoms": 64, "nearest_image_Å": 10.9}, "main": {"atoms": 216, "nearest_image_Å": 16.3, "matrix": [[-3, -6, -3], [-3, 0, 3], [-3, 0, -3]], "k_point": [0.23, -0.23, -0.25]}, "large": {"atoms": 512, "nearest_image_Å": 21.8}}}, "notes_on_the_results": {"notes_with_values_in_HSE06_unless_they_name_another_method": ["Pd_Si(0) has another spin within 0.1 eV, so its spin is undecided.", "Pd_Si(-1) has another spin within 0.1 eV, so its spin is undecided."]}, "run_times": ["search of many r²SCAN relaxations, four at a time, in the small cell, 9 runs (64 atoms): 342 to 936 s each on 16 vCPUs (AMD EPYC).", "r²SCAN relaxation, in the main cell, 23 runs: 70 to 660 s each on 8 vCPUs (AMD EPYC).", "HSE06 band edges, in the primitive cell (2 atoms): 7 s on 32 vCPUs (AMD EPYC).", "r²SCAN band edges, in the primitive cell, 2 runs (2 atoms): 6 to 14 s each on 32 vCPUs (AMD EPYC).", "HSE06 relaxation, in the main cell, 10 runs: 7 to 22 s each on one H100.", "r²SCAN single point, in the main cell on 2×2×2 k-points, 16 runs: 87 to 315 s each on 16 vCPUs (AMD EPYC).", "r²SCAN single point, in the main cell, 7 runs: 63 to 202 s each on 8 vCPUs (AMD EPYC).", "r²SCAN relaxation, in the large cell: 113 s on 32 vCPUs (AMD EPYC).", "r²SCAN relaxation, in the large cell, 5 runs: 9 to 16 s each on one H100."]}